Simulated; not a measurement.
{"formula": "Sr2NdTaO6", "space_group": "P2_1/c", "property": "doping limits", "method": {"name": "r²SCAN supercells of the charged native defects, at one k-point, corrected for their size, and set against HSE06's band edges", "program": "VASP 6.6.1, with our DFT code for the band edges and the permittivity, and pydefect 0.10.1 for the correction", "known_error": "Where two crystals' limits differed by 0.75 eV or more, the one with the lower value had reached the higher measured carrier density in 26 of 26 p-type pairs, mostly against three oxides, and 36 of 47 n-type ones, and in wide gaps the limits can be too hopeful by 0.7 eV or more."}, "notes": ["The limits are from vacancies of Sr, Nd, Ta and O; interstitial Sr, Nd, Ta and O; the antisites O on Sr, O on Nd, O on Ta, Sr on O, Nd on O, Nd on Sr, Ta on O, Ta on Sr, Ta on Nd, Sr on Nd, Sr on Ta and Nd on Ta. Net charges are in brackets, with any spin. With its electrons paired, each is taken at its usual charges, or, if it has none, at growing charges of both signs, up to one that is too great for it, and beyond 4 only as far as its ions' full charges lead. Unpaired electrons are tried where one of those states has a level for them. A listed state needn't be the defect's stable one anywhere in the gap, and at a high charge may include carriers that the host traps beside it. The supercell has 80 atoms, and its images lie 11.7 Å apart. There, at one mean-value k-point, away from Γ, VASP relaxed 139 defect structures with PBEsol, and then, with r²SCAN, each defect's best at each charge that it held. A relaxation stops, often at its first step in the second functional, once it is predicted to gain under 4 meV more in the first or 8 meV in the second, and that gain is counted. One that runs out of steps may have up to 50 meV left. The size correction (after Kumagai and Oba) uses a static permittivity of 27 to 36 by axis.", "A limit is the Fermi level at which the first of these native defects costs nothing, and says nothing of whether a dopant dissolves or is shallow.", "The remaining notes are on the crystal's structure and ground state.", "Nd is calculated as trivalent, with its 4f electrons held in the core, so their moment and levels are left out. Its PAW file is pslibrary's, regenerated with an added f projector that was set by agreement with VASP.", "The gap in r²SCAN is usually too narrow, but the 4f levels that are left out, above all Pr's and Tb's, can really lie inside a wide gap, and make the real one narrower still.", "The ground state's values with spin–orbit coupling are our DFT code's without it, plus the changes that VASP finds in r²SCAN, since our DFT code can't add it with our PAW files that hold 4f electrons in the core."], "values": {"host_band_gap_eV": 5.27, "p_type_limit_above_valence_band_eV": 1.71, "n_type_limit_below_conduction_band_eV": 0.9, "growth_for_these_limits": "the best for each doping"}, "structure": {"cell": {"a": 5.871, "b": 6.015, "c": 10.203, "beta": 124.82}, "sites": [["Sr", "4e", 0.2604, 0.0443, 0.7487], ["Nd", "2a", 0, 0, 0], ["Ta", "2d", 0.5, 0, 0.5], ["O", "4e", 0.1772, 0.0352, 0.2722], ["O", "4e", 0.2735, 0.6863, 0.0469], ["O", "4e", 0.3732, 0.2729, 0.555]], "relaxed_in": "r²SCAN", "starting_structure": "a measured one from the Crystallography Open Database"}, "ground_state": {"method": "r²SCAN", "program": "our DFT code", "energy_above_hull_meV_per_atom": 0, "magnetic_order_without_4f_moments": "none"}, "notes_on_the_results": {"notes": ["Aligned by the mean electrostatic potential, HSE06's valence-band top lies 0.75 eV below r²SCAN's, and its conduction-band bottom 0.28 eV above r²SCAN's, whose gap is 4.25 eV with the supercell's settings. These values leave out spin–orbit coupling, which narrows the ground state's gap by 0.06 eV. The 4f electrons of Nd are held in the core, so any band edge, level or trapping that they would bring is left out. HSE06 can make a gap this wide too narrow, and both limits too hopeful. In our tests the limits were up to 0.7 eV too hopeful in main-group oxides and nitrides, and the gaps fell shortest in salts, while those of titanates and a tantalate were about right. The chemical potentials are bounded by the crystal's competing phases, calculated in our DFT code with r²SCAN at 0 K, and by O₂ at 1000 K and 1 bar, with free energies from CODATA and the NIST-JANAF tables. Any lower form of its own formula is ignored.", "p-type limit: 1.71 eV, counted from the valence-band top into the gap. With the Fermi level there, Nd on Sr (+) costs nothing. This is in the growth that favours p-type doping most, with chemical potentials, counted from the elements at 0 K, of −4.85 eV for Sr, −7.40 eV for Nd, −9.98 eV for Ta and −1.10 eV for O, in equilibrium with O₂ gas at 1000 K and 1 bar, solid SrO from the Materials Project and solid Sr₆Ta₂O₁₁ (structure by analogy). The limit depends on how stable solid Sr₆Ta₂O₁₁ really is, for which only a predicted structure was used.", "In that growth, with the Fermi level at the valence-band top, the formation energies, in the order in which the donors would pin it, are −1.71 eV for Nd on Sr (+), −3.20 eV for Ta on Nd (2+), −2.15 eV for the O vacancy (2+), −2.18 eV for Ta on Sr (3+), −1.31 eV for Sr on O (4+), −0.93 eV for Nd on O (5+), −0.44 eV for interstitial Nd (3+), −0.16 eV for interstitial Sr (3+, spin 1/2), 0.62 eV for interstitial Sr (2+), 1.26 eV for Nd on O (4+, spin 1/2), 1.89 eV for Ta on O (5+), 2.17 eV for Sr on O (3+, spin 1/2), 2.25 eV for Ta on Sr (2+, spin 1/2), 4.90 eV for Ta on O (4+, spin 1/2), 1.37 eV for the O vacancy (+, spin 1/2), 1.57 eV for Ta on Nd (+, spin 1/2), 4.82 eV for Nd on O (3+), 3.93 eV for interstitial Nd (2+, spin 1/2), 8.49 eV for Ta on O (3+), 6.13 eV for Sr on O (2+), 8.96 eV for Nd on O (2+, spin 1/2), 4.68 eV for O on Nd (+, spin 1), 4.87 eV for O on Sr (+, spin 1/2), 12.70 eV for Ta on O (2+, spin 1/2), 7.81 eV for O on Ta (+, spin 1), 13.54 eV for Nd on O (+) and 17.19 eV for Ta on O (+, spin 1). For interstitial Ta (5+), a lower form of Sr on O (4+), a lower form of Nd on O (5+), Ta on O (7+) and Ta on O (6+) there is only a rough estimate from PBEsol, by which each would pin the Fermi level later. Nd on Sr (+) has 8 O at 2.38 to 2.93 Å, where Sr had 8 O at 2.50 to 3.01 Å.", "n-type limit: 0.90 eV, counted from the conduction-band bottom into the gap. With the Fermi level there, Sr on Nd (−) costs nothing. This is in the growth that favours n-type doping most, with chemical potentials, counted from the elements at 0 K, of −1.20 eV for Sr, −1.63 eV for Nd, 0.00 eV for Ta and −4.94 eV for O, in equilibrium with elemental Ta, solid Nd₂O₃ from the Materials Project and solid Nd₃TaO₇.", "In that growth, with the Fermi level at the conduction-band bottom, the formation energies, in the order in which the acceptors would pin it, are −0.90 eV for Sr on Nd (−), −1.45 eV for the Nd vacancy (3−), −0.64 eV for the Sr vacancy (2−), −0.27 eV for O on Sr (4−), 0.04 eV for Nd on Ta (2−), 0.37 eV for interstitial O (2−), 0.75 eV for Sr on Ta (3−), 1.62 eV for the Ta vacancy (5−), 1.59 eV for O on Nd (4−, spin 1/2), 2.53 eV for O on Sr (3−, spin 1/2), 4.86 eV for the Ta vacancy (4−, spin 1/2), 4.17 eV for O on Nd (3−), 7.21 eV for O on Ta (5−), 4.40 eV for Sr on Ta (2−, spin 1/2), 4.92 eV for O on Sr (2−), 10.01 eV for Sr on O (4−), 10.02 eV for O on Ta (4−, spin 1/2), 9.01 eV for Nd on O (3−), 3.12 eV for interstitial O (−, spin 1/2), 7.34 eV for Ta on O (2−, spin 1/2), 7.90 eV for O on Nd (2−, spin 1/2), 4.04 eV for Nd on Ta (−, spin 1/2), 12.82 eV for O on Ta (3−), 9.40 eV for Sr on O (2−), 7.44 eV for Ta on O (−, spin 1), 15.74 eV for O on Ta (2−, spin 1/2), 8.95 eV for O on Sr (−, spin 1/2), 9.20 eV for Nd on O (−), 11.63 eV for O on Nd (−) and 19.22 eV for O on Ta (−, spin 1). Where a defect costs more at a greater charge, by these energies it never takes that charge with the Fermi level in the gap. For O on Nd (5−) and Ta on O (3−) there is only a rough estimate from PBEsol, by which each would pin the Fermi level later. Sr on Nd (−) has 6 O at 2.41 to 2.44 Å, where Nd had 6 O at 2.35 Å.", "O on Sr (2+), O on Nd (3+), O on Nd (2+), O on Ta (3+), O on Ta (2+) and Ta on Sr (4+) are left out, since each doesn't hold that charge here, and takes electrons from the valence band or from distant atoms. O on Ta (7−), Sr on O (−), Sr on O (3−) and Nd on O (2−) are left out, since each doesn't hold that charge here, and gives electrons to the conduction band or to distant atoms. Whether a defect holds a charge was tested only in PBEsol or r²SCAN, so a state that is left out might be held with the Fermi level between r²SCAN's band edge and HSE06's. One of the runs for O on Ta (7−) gave no usable energy, so a cheaper form may have been missed. A hole or an electron in a wide orbital that is made of a band's own states is taken to move with that band's edge from r²SCAN to HSE06. The formation energies above include that change, which is 0.75 eV for O on Sr (+, spin 1/2), 0.55 eV for Sr on O (2−), 0.55 eV for Sr on O (4−) and 0.55 eV for Nd on O (−)."]}, "run_times": {"this_property": ["Our DFT code, r²SCAN single point (20 atoms, 36 k-points): 9 s on 4 vCPUs (Intel Xeon 6975P-C).", "Our DFT code, HSE06 single point with band energies (20 atoms, 24 k-points, bands at 4 k-points): 97 s on 16 vCPUs (AMD EPYC).", "Our DFT code, r²SCAN single point with band energies (20 atoms, 64 k-points, bands at 4 k-points): 29 s on 4 vCPUs (AMD EPYC).", "Our DFT code, r²SCAN DFPT Γ-point phonons, permittivity and Born charges with their ground state (20 atoms, 36 k-points, 144-point k-mesh for the field's response in a reduced basis): 9.6 min on 16 vCPUs (AMD EPYC).", "pydefect, finite-size charge corrections, 203 runs: 2 to 4 s each on 4 vCPUs, summing to 8.2 min.", "Its runs, timed or not, include those on the perfect crystal, and any on an element, but not those behind its hull of competing phases."]}}